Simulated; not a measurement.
{"formula": "UPCl10", "space_group": "P-1", "property": "magnetic ordering temperature, exchange couplings and magnons", "method": {"name": "r²SCAN+rVV10 fit to collinear orders' energies, with a classical Monte Carlo", "program": "The DFT code and UppASD 6.0.2", "known_error": "Our tests had too few crystals with such spins to give its error."}, "notes": ["These values belong to the calculated collinear order, which may well not be the real one, and another order would have others.", "The couplings are from the energies of collinear orders, with the relaxed crystal held. 14 runs were made, in cells of up to 48 atoms. The k-meshes have 8 to 18 points.", "The Curie–Weiss temperature is much rougher than an ordering temperature, and can have the wrong sign where couplings compete.", "With the same couplings, quantum spins S would have mean-field and Curie–Weiss temperatures (S + 1)/S times as large as these classical ones.", "An element's sites are numbered as they come in the structure.", "The remaining notes are on the crystal's structure and ground state.", "A partly filled 5f shell has several states in r²SCAN, and a calculation can end in one that is up to 0.1 eV per atom above the lowest, with another gap and another ranking of the magnetic orders. In our tests against measurement, r²SCAN bound uranium's fluorides and chlorides too strongly, by 0.06 to 0.24 eV per atom, and most at its highest valences.", "The ground state's moments on uranium are the spins alone, without the orbital moments that spin–orbit coupling brings. The real moments on uranium, and their order, may be quite different, or they may vanish.", "r²SCAN puts the filled 5f levels of uranium too high and the empty ones too low, so the real gap may be much wider than r²SCAN's, as it was by 1.5 to 2 eV in our tests of three dioxides.", "With spin–orbit coupling a gap in r²SCAN+rVV10 is usually too narrow, so it needn't be nearer the real one than the gap without.", "r²SCAN+rVV10 can choose the wrong magnetic order, or give one to a crystal that really has none."], "caution": "The crystal's structure or ground state is in some doubt; see the notes after the results.", "values": {"curie_temperature_K": null}, "structure": {"cell": {"a": 6.946, "b": 7.313, "c": 13.542, "alpha": 90.06, "beta": 92.1, "gamma": 105.7}, "sites": [["U", "1a", 0, 0, 0], ["U", "1b", 0, 0, 0.5], ["P", "2i", 0.3754, 0.5882, 0.2601], ["Cl", "2i", 0.1239, 0.2968, 0.6071], ["Cl", "2i", 0.1034, 0.0044, 0.1798], ["Cl", "2i", 0.1154, 0.5223, 0.1906], ["Cl", "2i", 0.1391, 0.8069, 0.6246], ["Cl", "2i", 0.2496, 0.319, 0.9777], ["Cl", "2i", 0.2595, 0.8299, 0.9539], ["Cl", "2i", 0.3321, 0.0843, 0.4186], ["Cl", "2i", 0.3382, 0.5816, 0.402], ["Cl", "2i", 0.4723, 0.1597, 0.778], ["Cl", "2i", 0.4799, 0.5946, 0.7762]], "relaxed_in": "r²SCAN+rVV10", "starting_structure": "a calculated one from the Materials Project"}, "ground_state": {"method": "r²SCAN+rVV10", "program": "dft", "energy_above_hull_meV_per_atom": 0, "magnetic_order": "ferromagnetic", "kind_of_order_is_decided_in_this_method": false}, "notes_on_the_results": {"notes": ["Because of the f moments of U, none of the figures below is given as a value.", "They are fitted to E = −Σ J e·e over pairs of unit vectors, so a positive J favours parallel spins. There are 7 couplings, out to 8.6 Å, which take in those of longer bonds. Of the couplings, 1 is too small to tell from none, and taken as none. The fit misses the energies by 0.00 meV per spin, where those energies span 0.30 meV per spin. The spins are U1 1.0 and U2 1.0 μB, by the orders' net moments. Spin–orbit coupling is left out, and the functional describes the f moments of U badly, so what follows may be far from the truth. One of the orders lies 0.17 meV per spin below the calculated order.", "The chief couplings in meV, each with the first atom's number of such neighbours: U1–U2 +0.07 (2 at 6.77 Å); U1–U1 +0.01 (2 at 6.95 Å), −0.06 (2 at 7.31 Å), −0.05 (2 at 8.62 Å); U2–U2 −0.04 (2 at 6.95 Å), −0.07 (2 at 7.31 Å).", "All of one atom's couplings add up to: U1 −0.06, U2 −0.09 meV.", "Cooled in UppASD, the model ends in a spiral or canted state, 0.18 meV per spin below this order. In that state the U2–U2 pairs at 7.31 Å that are parallel in this order have a mean cosine of −1.00, and the U1–U1 pairs at 7.31 Å that are parallel in this order have a mean cosine of −1.00.", "In a classical Monte Carlo (UppASD) the cooled state orders at 0.70 K, against 1.2 K in mean field. That state isn't the collinear order that was calculated. The Curie–Weiss temperature is −0.28 K for these classical spins.", "The remaining notes are on the crystal's structure and ground state.", "The magnetic order is undecided, since the lowest states are too close to rank with confidence.", "The gap depends on the order: in r²SCAN+rVV10 and on the same k-points, another state, with opposed spins and no net moment, has a gap that is 0.07 eV wider."]}, "run_times": {"this_property": ["r²SCAN+rVV10 single point, 14 runs (spin-polarised): from 15 s (24 atoms, 18 k-points) to 40 s (48 atoms, 12 k-points) on 16 vCPUs (AMD EPYC), summing to 6.2 min.", "UppASD, classical Heisenberg Monte Carlo temperature scan with the model's ground state (2 spins and 7 couplings per cell, supercells of some thousands of spins): 34 s on 16 vCPUs (AMD EPYC).", "Together these used 1.8 vCPU-hours."]}}